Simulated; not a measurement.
{"material": "amorphous Sc₂Si₂O₇ on GaAs", "family": "amorphous insulators on silicon, germanium and other cubic channels", "design": {"channel": "GaAs", "host": "Si", "guest": "Sc", "share": 0.5, "nitrogen": 0}, "what": "one periodic stack of amorphous Sc₂Si₂O₇ and GaAs(001), with two interfaces", "formula": "Ga48Sc26As40O103Si26", "method": "A stack is periodic, with two abrupt interfaces on GaAs(001), and has no native oxide, interlayer, hydrogen or fixed charge. Both of the channel's faces end in Ga. The insulator has just enough extra anions to take the electrons of the faces' cut bonds. The insulator was melted and quenched between the faces by the learned potential PET-MAD, with every mass set to 25 u, under restraints that keep the channel whole, its back bonds free of anions, the anions apart and the film unpolarised. Then r²SCAN relaxed it for up to about eight steps at one k-point, with the channel's inner planes held, and lined up the two sides by the potentials at their atoms. The insulator's edges are medians over 6 cells of the glass alone, which PET-MAD quenched and r²SCAN relaxed. They are from PBE0 with 1/ε∞ of exact exchange, in one snapshot of PET-MAD's zero-point and 300 K vibrations. The channel's edges are HSE06's at r²SCAN's lattice, with the valence edge raised as spin–orbit coupling raises r²SCAN's. The code is our DFT code, but for the channel's lattice and spin–orbit shift and the glass's ε∞, which are VASP's.", "check_against_measurements": {"summary": "This method failed its check, against internal photoemission from one group on 12 channels and photoemission from seven groups on silicon. Between channels, a change in the insulator's conduction edge over the channel's valence edge was 0.68 eV off (root mean square), where 0.5 was allowed and predicting no change gives 0.70. A change of insulator was 0.69 eV off for electrons, against 0.64, and 0.87 for holes, against 0.92. Without silica, both were about twice as far off as predicting no change. Against internal photoemission, the conduction edges of insulators other than silica lay 0.5 eV too low on silicon, on average, and 0.5 eV too high on germanium. Barriers for holes were 0.7 eV too high on average, and Al₂O₃'s and HfO₂'s on silicon 0.9 to 2.3 eV too high. Nine of the alloy channels weren't compared, SiGe among them. The channel's gap, which the barrier for electrons subtracts, is unchecked, as are the density, the permittivity and the bonds.", "properties": {}}, "caveats": ["The potential feels no long-range field, and it sets where the ions near the interface end up, and so the interface's dipole. Melting eight pairs again in r²SCAN moved their mean barriers by up to 0.7 eV, and the standard errors leave that out.", "A stack has a gap if r²SCAN gives it over 0.3 eV at its one k-point. The others are averaged in, and the mean is unsound if they are the majority.", "By our own rule, a cell is partly crystallised if its cations' strongest Bragg peak is over half a perfect crystal's. Glassy ones have 0.15 to 0.4 of it, and some lie between.", "The hybrid's gaps of these glasses can miss those of real films by about 2 eV either way. Silica's is 9.9 eV against a measured 8.9 (Afanas'ev and Stesmans, 2000)."], "this_stack": {"electron_barrier_ev": 2.635, "hole_barrier_ev": 3.592, "r2scan_gap_at_one_k_point_ev": 1.74}, "mean_of_all_stacks": {"electron_barrier_ev": 2.485, "hole_barrier_ev": 3.744, "percent_with_a_gap": 100.0}, "partly_crystallised": false, "strongest_bragg_peak_of_the_cations": 0.193, "mean_atom_of_the_channel_faces": {"bonds_to_insulator_anions": 1.938, "bonds_to_insulator_cations": 0.062, "bonds_along_the_face": 0.0, "share_with_under_four_bonds": 0.062}, "largest_force_left_ev_angstrom": 0.087, "quench_ps": 14.1, "structure_from_learned_potential": {"lattice_angstrom": [[11.336, 0.0, 0.0], [0.0, 11.336, 0.0], [0.0, 0.0, 32.697]], "sites_fractional": [["Ga", 0.0074, 0.9896, 0.4313], ["Ga", 0.2068, 0.2065, 0.4361], ["Ga", 0.9627, 0.5056, 0.4384], ["Ga", 0.2821, 0.7528, 0.4402], ["Ga", 0.4863, 0.9876, 0.4338], ["Ga", 0.7785, 0.2661, 0.4319], ["Ga", 0.5236, 0.5255, 0.4287], ["Ga", 0.7813, 0.7867, 0.4264], ["As", 0.1139, 0.3771, 0.3979], ["As", 0.3662, 0.1212, 0.3919], ["As", 0.1385, 0.8623, 0.3926], ["As", 0.3763, 0.6256, 0.3898], ["As", 0.6298, 0.3744, 0.3913], ["As", 0.8872, 0.1259, 0.3894], ["As", 0.6273, 0.8864, 0.3895], ["As", 0.8728, 0.6294, 0.3866], ["Ga", 0.0051, 0.2555, 0.3473], ["Ga", 0.2499, 0.9955, 0.3472], ["Ga", 0.0064, 0.7514, 0.3467], ["Ga", 0.245, 0.493, 0.3493], ["Ga", 0.4954, 0.2488, 0.3485], ["Ga", 0.7552, 0.0074, 0.3464], ["Ga", 0.5042, 0.753, 0.3466], ["Ga", 0.7484, 0.5008, 0.3455], ["As", 0.125, 0.125, 0.3034], ["As", 0.375, 0.375, 0.3034], ["As", 0.125, 0.625, 0.3034], ["As", 0.375, 0.875, 0.3034], ["As", 0.625, 0.125, 0.3034], ["As", 0.875, 0.375, 0.3034], ["As", 0.625, 0.625, 0.3034], ["As", 0.875, 0.875, 0.3034], ["Ga", 0.0, 0.0, 0.26], ["Ga", 0.25, 0.25, 0.26], ["Ga", 0.0, 0.5, 0.26], ["Ga", 0.25, 0.75, 0.26], ["Ga", 0.5, 0.0, 0.26], ["Ga", 0.75, 0.25, 0.26], ["Ga", 0.5, 0.5, 0.26], ["Ga", 0.75, 0.75, 0.26], ["As", 0.125, 0.375, 0.2167], ["As", 0.375, 0.125, 0.2167], ["As", 0.125, 0.875, 0.2167], ["As", 0.375, 0.625, 0.2167], ["As", 0.625, 0.375, 0.2167], ["As", 0.875, 0.125, 0.2167], ["As", 0.625, 0.875, 0.2167], ["As", 0.875, 0.625, 0.2167], ["Ga", 0.0, 0.25, 0.1734], ["Ga", 0.25, 0.0, 0.1734], ["Ga", 0.0, 0.75, 0.1734], ["Ga", 0.25, 0.5, 0.1734], ["Ga", 0.5, 0.25, 0.1734], ["Ga", 0.75, 0.0, 0.1734], ["Ga", 0.5, 0.75, 0.1734], ["Ga", 0.75, 0.5, 0.1734], ["As", 0.125, 0.125, 0.13], ["As", 0.375, 0.375, 0.13], ["As", 0.125, 0.625, 0.13], ["As", 0.375, 0.875, 0.13], ["As", 0.625, 0.125, 0.13], ["As", 0.875, 0.375, 0.13], ["As", 0.625, 0.625, 0.13], ["As", 0.875, 0.875, 0.13], ["Ga", 0.9967, 0.9992, 0.0864], ["Ga", 0.2556, 0.25, 0.0843], ["Ga", 0.9983, 0.5029, 0.0885], ["Ga", 0.2445, 0.7589, 0.0858], ["Ga", 0.4973, 0.003, 0.0837], ["Ga", 0.7451, 0.255, 0.0862], ["Ga", 0.5013, 0.4953, 0.0875], ["Ga", 0.7515, 0.7558, 0.0849], ["As", 0.1262, 0.3856, 0.0451], ["As", 0.375, 0.1265, 0.0355], ["As", 0.1125, 0.8784, 0.0399], ["As", 0.3781, 0.6268, 0.0488], ["As", 0.6165, 0.3697, 0.0392], ["As", 0.8691, 0.1283, 0.0445], ["As", 0.6283, 0.8846, 0.0395], ["As", 0.8836, 0.6284, 0.0439], ["Ga", 0.007, 0.2479, 0.0072], ["Ga", 0.2144, 0.0236, 0.9966], ["Ga", 0.0174, 0.7275, 0.9927], ["Ga", 0.2356, 0.5303, 0.0047], ["Ga", 0.516, 0.2313, 0.9871], ["Ga", 0.7373, 0.0309, 0.995], ["Ga", 0.5196, 0.7248, 0.0055], ["Ga", 0.7357, 0.5187, 0.0062], ["O", 0.9817, 0.155, 0.782], ["O", 0.0175, 0.3728, 0.5354], ["O", 0.1582, 0.8554, 0.8714], ["Sc", 0.9599, 0.2877, 0.7383], ["O", 0.8322, 0.9789, 0.9534], ["O", 0.0221, 0.9543, 0.6295], ["Si", 0.238, 0.7172, 0.5318], ["Si", 0.7283, 0.629, 0.8361], ["Sc", 0.03, 0.587, 0.7858], ["Sc", 0.0951, 0.2144, 0.9223], ["Sc", 0.8956, 0.0065, 0.5662], ["O", 0.2304, 0.8595, 0.5204], ["O", 0.5777, 0.964, 0.8332], ["O", 0.8237, 0.2459, 0.7079], ["O", 0.1857, 0.079, 0.7447], ["Si", 0.4228, 0.3575, 0.7143], ["O", 0.361, 0.6631, 0.6383], ["O", 0.2436, 0.1491, 0.8939], ["O", 0.4023, 0.4808, 0.6889], ["Sc", 0.9155, 0.7604, 0.5047], ["O", 0.4398, 0.3713, 0.7624], ["O", 0.8009, 0.9347, 0.6141], ["O", 0.9088, 0.9077, 0.8778], ["O", 0.9519, 0.5921, 0.486], ["Sc", 0.3013, 0.0917, 0.7005], ["O", 0.7048, 0.1706, 0.4658], ["Sc", 0.8914, 0.0298, 0.8286], ["O", 0.2231, 0.2617, 0.5518], ["Si", 0.3267, 0.2274, 0.5178], ["Si", 0.4463, 0.6823, 0.5961], ["O", 0.3513, 0.7515, 0.7257], ["O", 0.3129, 0.4949, 0.9573], ["Sc", 0.3829, 0.0985, 0.5848], ["O", 0.1972, 0.5926, 0.6867], ["O", 0.1907, 0.6183, 0.7687], ["O", 0.6971, 0.5774, 0.5401], ["Si", 0.6358, 0.6719, 0.5059], ["O", 0.5358, 0.2904, 0.6939], ["O", 0.7487, 0.6334, 0.6234], ["O", 0.2178, 0.0149, 0.5893], ["O", 0.4543, 0.2537, 0.5399], ["O", 0.6749, 0.0662, 0.724], ["Si", 0.1149, 0.1, 0.7861], ["O", 0.6403, 0.1358, 0.9678], ["O", 0.6174, 0.5392, 0.8451], ["Sc", 0.4755, 0.6604, 0.8506], ["O", 0.2526, 0.6626, 0.4858], ["Sc", 0.8429, 0.6354, 0.6769], ["O", 0.578, 0.2031, 0.8401], ["O", 0.3865, 0.7853, 0.887], ["O", 0.8058, 0.5037, 0.9536], ["Sc", 0.3916, 0.8236, 0.6761], ["O", 0.8606, 0.3867, 0.4582], ["O", 0.3082, 0.2734, 0.7013], ["Sc", 0.4252, 0.9059, 0.5165], ["O", 0.2287, 0.9464, 0.9491], ["O", 0.4365, 0.1534, 0.6386], ["Si", 0.5125, 0.0866, 0.822], ["O", 0.98, 0.1076, 0.9], ["O", 0.076, 0.4783, 0.83], ["Si", 0.5552, 0.0044, 0.7383], ["Si", 0.8912, 0.9246, 0.6529], ["Sc", 0.0647, 0.512, 0.589], ["O", 0.9463, 0.4408, 0.8935], ["O", 0.7434, 0.7221, 0.4776], ["O", 0.6486, 0.6432, 0.9839], ["O", 0.2522, 0.9305, 0.6634], ["O", 0.1137, 0.0848, 0.4635], ["O", 0.9065, 0.8683, 0.4522], ["Si", 0.5554, 0.2329, 0.6489], ["O", 0.1884, 0.1872, 0.8162], ["O", 0.737, 0.0229, 0.5442], ["O", 0.245, 0.8294, 0.7932], ["Sc", 0.3546, 0.3902, 0.9091], ["O", 0.2451, 0.4547, 0.6273], ["O", 0.7507, 0.5494, 0.7186], ["Sc", 0.6403, 0.1912, 0.9052], ["O", 0.0739, 0.3911, 0.6991], ["Si", 0.8615, 0.3901, 0.929], ["Si", 0.0805, 0.4757, 0.8784], ["Si", 0.299, 0.7084, 0.7699], ["O", 0.8677, 0.0396, 0.6809], ["O", 0.4059, 0.6619, 0.7984], ["Sc", 0.2819, 0.6501, 0.9251], ["Sc", 0.5691, 0.4066, 0.5629], ["Si", 0.0786, 0.268, 0.5612], ["O", 0.4957, 0.0923, 0.7724], ["O", 0.1424, 0.6466, 0.5587], ["O", 0.6488, 0.7481, 0.8242], ["Sc", 0.6504, 0.887, 0.5781], ["O", 0.5236, 0.7907, 0.6154], ["O", 0.3694, 0.3128, 0.8506], ["Si", 0.3062, 0.5439, 0.6599], ["O", 0.1571, 0.6544, 0.9784], ["Sc", 0.1429, 0.0104, 0.5254], ["Si", 0.7793, 0.489, 0.7617], ["Si", 0.4889, 0.8286, 0.9211], ["Si", 0.133, 0.8454, 0.8226], ["O", 0.0675, 0.3203, 0.6073], ["Sc", 0.6354, 0.1463, 0.5165], ["O", 0.3943, 0.8621, 0.4554], ["O", 0.8854, 0.8035, 0.6761], ["O", 0.0734, 0.9765, 0.8101], ["O", 0.5015, 0.9891, 0.5675], ["O", 0.7535, 0.3146, 0.9113], ["O", 0.9983, 0.5537, 0.6461], ["Si", 0.1582, 0.0018, 0.6342], ["O", 0.1175, 0.6085, 0.8957], ["O", 0.3814, 0.5497, 0.8855], ["O", 0.0293, 0.7456, 0.8204], ["O", 0.9273, 0.7396, 0.9449], ["O", 0.301, 0.282, 0.4741], ["O", 0.4552, 0.9814, 0.7036], ["O", 0.9859, 0.6072, 0.7218], ["O", 0.1649, 0.3737, 0.8996], ["Si", 0.7888, 0.6345, 0.5774], ["O", 0.7879, 0.9311, 0.7993], ["O", 0.5912, 0.8798, 0.7596], ["O", 0.379, 0.0764, 0.841], ["O", 0.3169, 0.082, 0.5205], ["Sc", 0.8526, 0.4314, 0.5195], ["O", 0.4285, 0.757, 0.9601], ["O", 0.3616, 0.7335, 0.5588], ["Si", 0.6575, 0.8787, 0.8039], ["O", 0.527, 0.0261, 0.486], ["O", 0.9944, 0.909, 0.5299], ["O", 0.6756, 0.1528, 0.6514], ["O", 0.4714, 0.9685, 0.9203], ["O", 0.768, 0.0785, 0.8796], ["O", 0.9526, 0.3107, 0.9573], ["O", 0.4854, 0.2833, 0.9342], ["Si", 0.7602, 0.1299, 0.691], ["Sc", 0.5413, 0.3746, 0.8104], ["O", 0.4946, 0.5576, 0.5819], ["Sc", 0.1757, 0.3099, 0.6566], ["O", 0.1226, 0.1577, 0.98], ["O", 0.6148, 0.7692, 0.9109], ["O", 0.8086, 0.7651, 0.5573], ["O", 0.7098, 0.3307, 0.5345], ["O", 0.0221, 0.1375, 0.5544], ["Sc", 0.9939, 0.7483, 0.8853], ["Sc", 0.7569, 0.6823, 0.9334], ["O", 0.808, 0.5953, 0.7967], ["O", 0.5525, 0.5853, 0.4788], ["O", 0.5742, 0.7843, 0.5281], ["O", 0.1663, 0.1306, 0.6572], ["Sc", 0.2983, 0.9644, 0.8976], ["O", 0.6819, 0.4005, 0.7795], ["O", 0.9105, 0.4275, 0.7652], ["Si", 0.0665, 0.5374, 0.6902], ["Si", 0.8703, 0.0171, 0.9083], ["Si", 0.2938, 0.1936, 0.8495], ["O", 0.8165, 0.6589, 0.8741], ["O", 0.8993, 0.5467, 0.5686], ["O", 0.5737, 0.3279, 0.6136]]}, "structure_after_r2scan": {"lattice_angstrom": [[11.336, 0.0, 0.0], [0.0, 11.336, 0.0], [0.0, 0.0, 32.697]], "sites_fractional": [["Ga", 0.0043, 0.9865, 0.4313], ["Ga", 0.2036, 0.2009, 0.4365], ["Ga", 0.9602, 0.4998, 0.439], ["Ga", 0.28, 0.7481, 0.4404], ["Ga", 0.4827, 0.984, 0.434], ["Ga", 0.7763, 0.2607, 0.432], ["Ga", 0.5208, 0.5213, 0.4281], ["Ga", 0.7789, 0.7839, 0.4261], ["As", 0.1123, 0.3731, 0.3986], ["As", 0.3638, 0.1188, 0.3922], ["As", 0.137, 0.8597, 0.3929], ["As", 0.3748, 0.6229, 0.3894], ["As", 0.6281, 0.3706, 0.3915], ["As", 0.8855, 0.1234, 0.3892], ["As", 0.6253, 0.8848, 0.3897], ["As", 0.872, 0.6265, 0.387], ["Ga", 0.0038, 0.254, 0.3473], ["Ga", 0.248, 0.9935, 0.3472], ["Ga", 0.0048, 0.7498, 0.3469], ["Ga", 0.2431, 0.4905, 0.3493], ["Ga", 0.4933, 0.2467, 0.3484], ["Ga", 0.7534, 0.0055, 0.3463], ["Ga", 0.5029, 0.7516, 0.3466], ["Ga", 0.7471, 0.4991, 0.3457], ["As", 0.125, 0.125, 0.3034], ["As", 0.375, 0.375, 0.3034], ["As", 0.125, 0.625, 0.3034], ["As", 0.375, 0.875, 0.3034], ["As", 0.625, 0.125, 0.3034], ["As", 0.875, 0.375, 0.3034], ["As", 0.625, 0.625, 0.3034], ["As", 0.875, 0.875, 0.3034], ["Ga", 0.0, 0.0, 0.26], ["Ga", 0.25, 0.25, 0.26], ["Ga", 0.0, 0.5, 0.26], ["Ga", 0.25, 0.75, 0.26], ["Ga", 0.5, 0.0, 0.26], ["Ga", 0.75, 0.25, 0.26], ["Ga", 0.5, 0.5, 0.26], ["Ga", 0.75, 0.75, 0.26], ["As", 0.125, 0.375, 0.2167], ["As", 0.375, 0.125, 0.2167], ["As", 0.125, 0.875, 0.2167], ["As", 0.375, 0.625, 0.2167], ["As", 0.625, 0.375, 0.2167], ["As", 0.875, 0.125, 0.2167], ["As", 0.625, 0.875, 0.2167], ["As", 0.875, 0.625, 0.2167], ["Ga", 0.0, 0.25, 0.1734], ["Ga", 0.25, 0.0, 0.1734], ["Ga", 0.0, 0.75, 0.1734], ["Ga", 0.25, 0.5, 0.1734], ["Ga", 0.5, 0.25, 0.1734], ["Ga", 0.75, 0.0, 0.1734], ["Ga", 0.5, 0.75, 0.1734], ["Ga", 0.75, 0.5, 0.1734], ["As", 0.125, 0.125, 0.13], ["As", 0.375, 0.375, 0.13], ["As", 0.125, 0.625, 0.13], ["As", 0.375, 0.875, 0.13], ["As", 0.625, 0.125, 0.13], ["As", 0.875, 0.375, 0.13], ["As", 0.625, 0.625, 0.13], ["As", 0.875, 0.875, 0.13], ["Ga", 0.9972, 0.9988, 0.0867], ["Ga", 0.2554, 0.249, 0.0843], ["Ga", 0.9993, 0.5012, 0.0883], ["Ga", 0.2443, 0.7587, 0.086], ["Ga", 0.4975, 0.0021, 0.0834], ["Ga", 0.7447, 0.2549, 0.0867], ["Ga", 0.5011, 0.4951, 0.0875], ["Ga", 0.7509, 0.7554, 0.085], ["As", 0.1254, 0.3823, 0.0444], ["As", 0.3716, 0.1234, 0.0354], ["As", 0.1112, 0.876, 0.0402], ["As", 0.3766, 0.6263, 0.0489], ["As", 0.614, 0.3662, 0.0398], ["As", 0.8689, 0.1276, 0.0456], ["As", 0.6289, 0.8827, 0.0389], ["As", 0.882, 0.6265, 0.0443], ["Ga", 0.0059, 0.243, 0.0067], ["Ga", 0.2107, 0.0198, 0.996], ["Ga", 0.0149, 0.725, 0.9934], ["Ga", 0.2341, 0.5294, 0.0052], ["Ga", 0.5139, 0.2271, 0.9881], ["Ga", 0.7401, 0.0309, 0.9958], ["Ga", 0.5182, 0.7225, 0.0053], ["Ga", 0.7343, 0.5141, 0.0076], ["O", 0.9839, 0.1453, 0.7815], ["O", 0.0066, 0.3629, 0.5359], ["O", 0.1588, 0.8445, 0.8719], ["Sc", 0.9535, 0.2801, 0.7391], ["O", 0.8469, 0.9872, 0.9562], ["O", 0.0187, 0.9408, 0.6305], ["Si", 0.2339, 0.7089, 0.5321], ["Si", 0.7244, 0.6225, 0.8378], ["Sc", 0.025, 0.5797, 0.7862], ["Sc", 0.0868, 0.2096, 0.9207], ["Sc", 0.8904, 0.992, 0.5665], ["O", 0.2285, 0.852, 0.5215], ["O", 0.5748, 0.9587, 0.8346], ["O", 0.8154, 0.2367, 0.7098], ["O", 0.1891, 0.0654, 0.7447], ["Si", 0.4145, 0.3461, 0.7157], ["O", 0.3564, 0.65, 0.6392], ["O", 0.2358, 0.1425, 0.8932], ["O", 0.3968, 0.4712, 0.6912], ["Sc", 0.9116, 0.7542, 0.5039], ["O", 0.43, 0.3581, 0.7639], ["O", 0.7958, 0.9243, 0.6154], ["O", 0.908, 0.9029, 0.8797], ["O", 0.9468, 0.5858, 0.4867], ["Sc", 0.3025, 0.0805, 0.6993], ["O", 0.7121, 0.1621, 0.4674], ["Sc", 0.8987, 0.027, 0.8302], ["O", 0.212, 0.2516, 0.5511], ["Si", 0.3196, 0.219, 0.5185], ["Si", 0.4408, 0.6714, 0.597], ["O", 0.3468, 0.7384, 0.7255], ["O", 0.3103, 0.4938, 0.9576], ["Sc", 0.3771, 0.0894, 0.5856], ["O", 0.1901, 0.5807, 0.6865], ["O", 0.1854, 0.6073, 0.7684], ["O", 0.6944, 0.5754, 0.5395], ["Si", 0.6324, 0.6684, 0.5053], ["O", 0.5276, 0.2773, 0.6958], ["O", 0.7449, 0.6299, 0.6231], ["O", 0.2122, 0.0064, 0.5896], ["O", 0.4446, 0.2465, 0.5421], ["O", 0.6732, 0.052, 0.7244], ["Si", 0.1176, 0.0907, 0.7855], ["O", 0.6388, 0.1326, 0.969], ["O", 0.6127, 0.5346, 0.847], ["Sc", 0.4699, 0.6545, 0.8503], ["O", 0.2495, 0.6564, 0.4858], ["Sc", 0.8364, 0.6282, 0.6773], ["O", 0.5737, 0.1976, 0.84], ["O", 0.3915, 0.7835, 0.8864], ["O", 0.8039, 0.4963, 0.9551], ["Sc", 0.3894, 0.811, 0.6761], ["O", 0.8557, 0.3828, 0.4584], ["O", 0.3004, 0.2634, 0.7017], ["Sc", 0.421, 0.9006, 0.5164], ["O", 0.2251, 0.9398, 0.949], ["O", 0.4287, 0.1384, 0.6413], ["Si", 0.5099, 0.0803, 0.8223], ["O", 0.9716, 0.1075, 0.8933], ["O", 0.0702, 0.4738, 0.831], ["Si", 0.5536, 0.9912, 0.7394], ["Si", 0.8868, 0.9159, 0.6538], ["Sc", 0.0567, 0.5029, 0.5884], ["O", 0.9421, 0.434, 0.8945], ["O", 0.7395, 0.7213, 0.4775], ["O", 0.6461, 0.6371, 0.985], ["O", 0.251, 0.9193, 0.6629], ["O", 0.1102, 0.08, 0.4642], ["O", 0.9042, 0.8647, 0.4518], ["Si", 0.547, 0.2202, 0.6508], ["O", 0.1889, 0.1815, 0.8149], ["O", 0.7309, 0.0132, 0.5456], ["O", 0.2443, 0.816, 0.7939], ["Sc", 0.3511, 0.3877, 0.9101], ["O", 0.2439, 0.4397, 0.6287], ["O", 0.7447, 0.5432, 0.7195], ["Sc", 0.6337, 0.1847, 0.9064], ["O", 0.0651, 0.3806, 0.6989], ["Si", 0.8557, 0.383, 0.9295], ["Si", 0.0754, 0.4709, 0.8795], ["Si", 0.2954, 0.6954, 0.7698], ["O", 0.8658, 0.0345, 0.6805], ["O", 0.4028, 0.6458, 0.7975], ["Sc", 0.2786, 0.6483, 0.9259], ["Sc", 0.5586, 0.3939, 0.5642], ["Si", 0.0683, 0.258, 0.5614], ["O", 0.4939, 0.0817, 0.7726], ["O", 0.1368, 0.6379, 0.5586], ["O", 0.6478, 0.7439, 0.8269], ["Sc", 0.6444, 0.8789, 0.5786], ["O", 0.5164, 0.7808, 0.6164], ["O", 0.3653, 0.3074, 0.8518], ["Si", 0.3013, 0.5314, 0.6611], ["O", 0.1554, 0.6536, 0.9792], ["Sc", 0.1381, 0.0025, 0.5255], ["Si", 0.7721, 0.4825, 0.7626], ["Si", 0.4895, 0.8284, 0.9217], ["Si", 0.1326, 0.8355, 0.8233], ["O", 0.0607, 0.3117, 0.6074], ["Sc", 0.6345, 0.1384, 0.5165], ["O", 0.3911, 0.8586, 0.4556], ["O", 0.8792, 0.7969, 0.6784], ["O", 0.0775, 0.9692, 0.8111], ["O", 0.4958, 0.9808, 0.5686], ["O", 0.7469, 0.3103, 0.9113], ["O", 0.991, 0.5443, 0.6459], ["Si", 0.1545, 0.99, 0.6345], ["O", 0.1123, 0.6028, 0.897], ["O", 0.3756, 0.5473, 0.8859], ["O", 0.0259, 0.7391, 0.8207], ["O", 0.9234, 0.7351, 0.9458], ["O", 0.298, 0.2747, 0.4748], ["O", 0.4542, 0.9665, 0.7047], ["O", 0.9795, 0.5965, 0.7218], ["O", 0.161, 0.3691, 0.9005], ["Si", 0.7851, 0.63, 0.577], ["O", 0.7884, 0.9287, 0.8027], ["O", 0.5925, 0.8697, 0.762], ["O", 0.3765, 0.0711, 0.8414], ["O", 0.3128, 0.0738, 0.5214], ["Sc", 0.8434, 0.4258, 0.5193], ["O", 0.4267, 0.7539, 0.9598], ["O", 0.356, 0.7206, 0.5599], ["Si", 0.6585, 0.8744, 0.8065], ["O", 0.5228, 0.0226, 0.4865], ["O", 0.9918, 0.9005, 0.5293], ["O", 0.6688, 0.1428, 0.6527], ["O", 0.4671, 0.9679, 0.9212], ["O", 0.7561, 0.0683, 0.8834], ["O", 0.9456, 0.2997, 0.9569], ["O", 0.4793, 0.2779, 0.9354], ["Si", 0.7555, 0.1201, 0.6918], ["Sc", 0.5335, 0.368, 0.8114], ["O", 0.4932, 0.5486, 0.5828], ["Sc", 0.1685, 0.2979, 0.6568], ["O", 0.1179, 0.1515, 0.9783], ["O", 0.6193, 0.7747, 0.9145], ["O", 0.808, 0.7606, 0.5574], ["O", 0.6994, 0.3257, 0.535], ["O", 0.0132, 0.1269, 0.5555], ["Sc", 0.9885, 0.7417, 0.8861], ["Sc", 0.7546, 0.6763, 0.9353], ["O", 0.8015, 0.5882, 0.7978], ["O", 0.5499, 0.5829, 0.4778], ["O", 0.5698, 0.7786, 0.5286], ["O", 0.1617, 0.1184, 0.6577], ["Sc", 0.2959, 0.9596, 0.8977], ["O", 0.6734, 0.3955, 0.7803], ["O", 0.9025, 0.4188, 0.7663], ["Si", 0.0591, 0.5267, 0.6899], ["Si", 0.867, 0.0147, 0.9089], ["Si", 0.2904, 0.1879, 0.8496], ["O", 0.8137, 0.6512, 0.8756], ["O", 0.8929, 0.5387, 0.5688], ["O", 0.5616, 0.3142, 0.6151]]}, "definitions": "The barrier for holes is the channel's valence edge less the insulator's, and that for electrons is the insulator's conduction edge less the channel's. By our own rule, the glass's valence edge passes over one filled level for every 20 anions, which in oxides usually puts it 0.2 to 0.7 eV under the highest, and with nitrogen can put it further. Its conduction edge passes over up to as many empty levels that are spread over fewer than ten atoms.", "run_times": ["r²SCAN and HSE06 on the channel's crystal in our DFT code (8 atoms): 46 s on 16 vCPUs (Intel Xeon).", "melt, quench and vibrations of the glass with PET-MAD, 6 runs (110 atoms): 1,724 to 2,504 s each on 4 vCPUs (AMD EPYC).", "r²SCAN relaxation of the glass in our DFT code, 6 runs (110 atoms): 144 to 370 s each on 16 vCPUs (AMD EPYC, Intel Xeon).", "levels of the glass in our DFT code, once with HSE06 and twice with dielectric-dependent PBE0, 6 runs (110 atoms): 204 to 1,012 s each on 16 vCPUs (AMD EPYC).", "melt and quench of the insulator on the channel with PET-MAD, 10 runs (243 atoms): 618 to 1,673 s each on 16 vCPUs (AMD EPYC, Intel Xeon).", "r²SCAN relaxation of the stack in our DFT code, 10 runs (243 atoms): 191 to 976 s each on 16 vCPUs (AMD EPYC, Intel Xeon)."]}